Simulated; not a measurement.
{"formula": "Sc6RuBi2", "space_group": "P-62m", "property": "a calculation that gave no result", "of": {"calculation": "magnetocrystalline anisotropy", "settings": {"functional": "r2SCAN", "self-consistent": false}}, "method": {"name": "magnetocrystalline anisotropy, for the crystal as relaxed in r²SCAN", "program": "dft"}, "caution": "The crystal's structure or ground state is in some doubt; see the notes after the results.", "structure": {"cell": {"a": 7.77, "c": 3.992}, "sites": [["Sc", "3f", 0.3858, 0, 0], ["Sc", "3g", 0.7682, 0, 0.5], ["Ru", "1a", 0, 0, 0], ["Bi", "2d", "1/3", "2/3", 0.5]], "relaxed_in": "r²SCAN", "starting_structure": "a calculated one from the Open Quantum Materials Database"}, "ground_state": {"method": "r²SCAN", "program": "dft", "energy_above_hull_meV_per_atom": 3, "magnetic_order": "ferrimagnetic", "kind_of_order_is_decided_in_this_method": false}, "notes_on_the_results": {"notes": ["The anisotropy is not settled, since the spins' response to spin–orbit coupling could not be solved.", "The remaining notes are on the crystal's structure and ground state.", "The magnetic order is undecided, since the lowest states are too close to rank with confidence. DFT often gives a metal weak moments that the real one lacks, so this one's may not be real."]}, "run_times": {"this_calculation": ["r²SCAN single point with force-theorem magnetic anisotropy, stopped by an error (9 atoms, 250 k-points, spin-polarised): 2.2 min on 16 vCPUs (AMD EPYC)."]}}